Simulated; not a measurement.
{"material": "Ag(111) on ZrO₂(001) (baddeleyite structure)", "family": "metal films on oxides and halides", "design": {"metal": "Ag(111)", "substrate": "ZrO2(001)"}, "interface": "Ag(111) on ZrO₂(001) (baddeleyite structure)", "metal_structure": "fcc", "model": "A clean film on a clean face, at 0 K. It is strained to a common cell with at least six of its atoms to a layer, and never to a smaller one or a multiple of that, even where the two lattices match, so it usually meets the face at many different sites. The work of adhesion is the work to part them, or twice the metal's surface energy if that is less. The contact angle follows from it by the Young–Dupré equation.", "method": "r²SCAN+rVV10 with PAW at 450 eV, in the DFT code. The learned potential PET-MAD searched for the face's reconstruction and the film's placing, and DFT relaxed the lowest that it found, with the ceramic's lower half held and the film's outer layers rigid. There is no dipole correction. Each material's crystal and surface energy, and an insulator's band edges, were calculated once beforehand, and aren't among this design's timed runs.", "check_against_measurements": {"summary": "The work of adhesion was compared with published wetting, mostly read at second hand (Harding 1970, Ogino 1973, Li 1992, Gladkikh 2015, and others). Nearly all is of liquid drops, whose works were divided by 0.78, the median ratio of the liquids' measured tensions to the calculated surface energies. On 46 pairs, changes were 0.73 J/m² off, against 0.84 for predicting none, but changes of substrate alone were no better than predicting none, and Fe, Co and Ni on silica came out about 1 J/m² too low. So the least change is supported only for a change of metal. A single contact angle, fitted to all pairs, does better, at 0.60. Pairs that reacted in the laboratory were left out, though some are allowed here, such as Ti on MgO. The angle was not scored, and the height and the barrier are unchecked. Three pairs that were found later, on Y₂O₃ and BaTiO₃, were missed by 0.4 to 0.6 J/m², and leave those figures nearly as they are. Only 16 of the listed crystals were compared, so the rest are unchecked, as are films of Sb, Bi and compounds.", "properties": {"work of adhesion": {"bar": "missed, with an error in a change of 0.73 J/m² where at most 0.45 was allowed, and 73% of signs right where 80% were needed", "least_change_taken_as_resolved": "0.8 J/m²"}}, "failed": {"a work of adhesion's change between two substrates": "an error in a change of 0.68 J/m², against a bar of 0.45 and 0.60 for predicting no change"}}, "known_limit": "The work to part is the strained film's, while the metal's surface energy is the unstrained one. The contact angle, the cap on the work of adhesion and any interface energy therefore mix the two, and may be biased where the strain changes the film's area by over 5%, as it does in this cell. The size of that bias wasn't calculated.", "work_of_adhesion_J_per_m2": 0.75, "work_to_part_J_per_m2": 0.75, "work_to_part_before_sides_relax_J_per_m2": 0.81, "work_to_part_by_PET_MAD_J_per_m2": 0.55, "contact_angle_degrees": 113, "metal_surface_energy_J_per_m2": 1.24, "ceramic_surface_energy_mean_of_both_faces_J_per_m2": 1.85, "first_layer_above_highest_ceramic_atom_angstrom": 2.11, "first_layer_to_nearest_ceramic_atom": {"Ag–O": {"least_angstrom": 2.26, "mean_angstrom": 2.73}, "Ag–Zr": {"least_angstrom": 3.14, "mean_angstrom": 3.46}}, "area_angstrom2": 107.4, "film_principal_strains": [0.0375, 0.0279], "angle_as_laid_between_film_shortest_in_plane_bond_and_face_shortest_repeat_degrees": 30.2, "k_mesh": [5, 1, 1], "electron_barrier_with_HSE06_edges_eV": 1.13, "ceramic_HSE06_gap_on_its_mesh_eV": 5.23, "barrier_range_over_the_middle_atoms_eV": 0.47, "barrier_definition": "The bulk's HSE06 conduction edge, lined up on the electrostatic potential at the slab's middle atoms, less the slab's r²SCAN+rVV10 Fermi level. The range is the span of those atoms' line-ups. That span is between single sites of a thin, relaxed slab, and isn't the mean's error. In 101 test designs the innermost atoms alone moved the mean by at most about 0.25 eV.", "bulk_HSE06_and_r2SCAN_edges_seconds_on_16_CPUs": 103, "structure_relaxed_by_PET_MAD": {"cell_angstrom": [[5.131, 0.0, 0.0], [0.0, 20.929, 0.0], [0.0, 0.0, 30.18]], "elements": ["O", "O", "O", "O", "O", "O", "O", "O", "Zr", "Zr", "Zr", "Zr", "Zr", "Zr", "Zr", "Zr", "O", "O", "O", "O", "O", "O", "O", "O", "O", "O", "O", "O", "O", "O", "O", "O", "Zr", "Zr", "Zr", "Zr", "Zr", "Zr", "Zr", "Zr", "O", "O", "O", "O", "O", "O", "O", "O", "O", "O", "O", "O", "O", "O", "O", "O", "Zr", "Zr", "Zr", "Zr", "Zr", "Zr", "Zr", "Zr", "O", "O", "O", "O", "O", "O", "O", "O", "O", "O", "O", "O", "O", "O", "O", "O", "Zr", "Zr", "Zr", "Zr", "Zr", "Zr", "Zr", "Zr", "O", "O", "O", "O", "O", "O", "O", "O", "Ag", "Ag", "Ag", "Ag", "Ag", "Ag", "Ag", "Ag", "Ag", "Ag", "Ag", "Ag", "Ag", "Ag", "Ag", "Ag", "Ag", "Ag", "Ag", "Ag", "Ag", "Ag", "Ag", "Ag", "Ag", "Ag", "Ag", "Ag", "Ag", "Ag", "Ag", "Ag", "Ag", "Ag", "Ag", "Ag", "Ag", "Ag", "Ag", "Ag", "Ag", "Ag", "Ag", "Ag", "Ag", "Ag", "Ag", "Ag", "Ag", "Ag", "Ag", "Ag", "Ag", "Ag", "Ag", "Ag"], "positions_angstrom": [[1.502, 1.522, 5.5], [1.502, 6.755, 5.5], [1.502, 11.987, 5.5], [1.502, 17.219, 5.5], [3.831, 4.196, 5.853], [3.831, 9.428, 5.853], [3.831, 14.66, 5.853], [3.831, 19.893, 5.853], [0.28, 0.241, 6.418], [0.28, 5.473, 6.418], [0.28, 10.706, 6.418], [0.28, 15.938, 6.418], [2.656, 2.786, 6.655], [2.656, 8.018, 6.655], [2.656, 13.25, 6.655], [2.656, 18.483, 6.655], [4.166, 1.551, 7.164], [4.166, 6.784, 7.164], [4.166, 12.016, 7.164], [4.166, 17.248, 7.164], [1.073, 3.913, 7.59], [1.073, 9.145, 7.59], [1.073, 14.378, 7.59], [1.073, 19.61, 7.59], [1.43, 1.223, 8.071], [1.43, 6.456, 8.071], [1.43, 11.688, 8.071], [1.43, 16.92, 8.071], [3.413, 3.55, 8.598], [3.413, 8.782, 8.598], [3.413, 14.015, 8.598], [3.413, 19.247, 8.598], [5.085, 2.394, 9.004], [5.085, 7.626, 9.004], [5.085, 12.858, 9.004], [5.085, 18.091, 9.004], [2.214, 4.996, 9.369], [2.214, 10.229, 9.369], [2.214, 15.461, 9.369], [2.214, 20.693, 9.369], [3.872, 0.945, 9.763], [3.872, 6.177, 9.763], [3.872, 11.41, 9.763], [3.872, 16.642, 9.763], [0.624, 3.881, 10.402], [0.624, 9.114, 10.402], [0.624, 14.346, 10.402], [0.624, 19.578, 10.402], [1.084, 1.329, 10.751], [1.084, 6.564, 10.757], [1.083, 11.796, 10.759], [1.085, 17.025, 10.753], [2.998, 4.276, 11.265], [2.994, 9.512, 11.272], [2.997, 14.74, 11.266], [3.001, 19.968, 11.257], [4.642, 0.22, 11.655], [4.639, 5.458, 11.661], [4.639, 10.691, 11.664], [4.643, 15.918, 11.66], [1.771, 2.853, 12.024], [1.77, 8.087, 12.033], [1.773, 13.321, 12.033], [1.777, 18.55, 12.022], [3.444, 1.665, 12.475], [3.45, 6.911, 12.479], [3.456, 12.15, 12.475], [3.458, 17.372, 12.47], [0.291, 3.997, 12.985], [0.287, 9.228, 13.001], [0.292, 14.461, 13.0], [0.298, 19.691, 12.978], [0.669, 1.316, 13.515], [0.668, 6.549, 13.529], [0.671, 11.779, 13.536], [0.678, 17.01, 13.529], [2.684, 3.684, 13.894], [2.679, 8.918, 13.912], [2.693, 14.175, 13.907], [2.698, 19.403, 13.882], [4.2, 2.43, 14.352], [4.204, 7.67, 14.367], [4.212, 12.919, 14.364], [4.216, 18.15, 14.345], [1.46, 5.011, 14.66], [1.46, 10.247, 14.677], [1.473, 15.494, 14.682], [1.476, 20.726, 14.649], [3.065, 1.027, 15.244], [3.072, 6.236, 15.227], [3.065, 11.497, 15.217], [3.064, 16.763, 15.234], [0.173, 3.715, 15.542], [0.167, 8.951, 15.586], [0.188, 14.178, 15.573], [0.187, 19.435, 15.527], [8.158, 20.644, 17.715], [5.603, 19.118, 17.746], [8.163, 23.624, 17.739], [5.622, 22.121, 17.74], [8.162, 26.642, 17.65], [5.618, 25.14, 17.758], [8.157, 29.613, 17.751], [5.619, 28.073, 17.697], [8.135, 32.558, 17.624], [5.603, 31.104, 17.729], [8.161, 35.553, 17.744], [5.6, 34.031, 17.682], [8.138, 38.496, 17.647], [5.614, 37.07, 17.747], [4.766, 20.61, 20.024], [7.336, 19.103, 19.972], [4.767, 23.618, 20.026], [7.339, 22.115, 20.036], [4.75, 26.609, 19.998], [7.338, 25.129, 19.994], [4.769, 29.583, 20.025], [7.33, 28.09, 20.014], [4.739, 32.584, 19.972], [7.328, 31.1, 20.008], [4.769, 35.548, 20.028], [7.32, 34.045, 19.988], [4.743, 38.563, 19.999], [7.336, 37.06, 20.027], [6.486, 20.616, 22.327], [3.921, 19.121, 22.327], [6.486, 23.606, 22.327], [3.921, 22.111, 22.327], [6.486, 26.596, 22.327], [3.921, 25.101, 22.327], [6.486, 29.586, 22.327], [3.921, 28.091, 22.327], [6.486, 32.576, 22.327], [3.921, 31.081, 22.327], [6.486, 35.566, 22.327], [3.921, 34.071, 22.327], [6.486, 38.556, 22.327], [3.921, 37.06, 22.327], [8.196, 20.616, 24.68], [5.631, 19.121, 24.68], [8.196, 23.606, 24.68], [5.631, 22.111, 24.68], [8.196, 26.596, 24.68], [5.631, 25.101, 24.68], [8.196, 29.586, 24.68], [5.631, 28.091, 24.68], [8.196, 32.576, 24.68], [5.631, 31.081, 24.68], [8.196, 35.566, 24.68], [5.631, 34.07, 24.68], [8.196, 38.555, 24.68], [5.631, 37.06, 24.68]]}, "structure_relaxed_by_DFT": {"cell_angstrom": [[5.131, 0.0, 0.0], [0.0, 20.929, 0.0], [0.0, 0.0, 30.18]], "elements": ["O", "O", "O", "O", "O", "O", "O", "O", "Zr", "Zr", "Zr", "Zr", "Zr", "Zr", "Zr", "Zr", "O", "O", "O", "O", "O", "O", "O", "O", "O", "O", "O", "O", "O", "O", "O", "O", "Zr", "Zr", "Zr", "Zr", "Zr", "Zr", "Zr", "Zr", "O", "O", "O", "O", "O", "O", "O", "O", "O", "O", "O", "O", "O", "O", "O", "O", "Zr", "Zr", "Zr", "Zr", "Zr", "Zr", "Zr", "Zr", "O", "O", "O", "O", "O", "O", "O", "O", "O", "O", "O", "O", "O", "O", "O", "O", "Zr", "Zr", "Zr", "Zr", "Zr", "Zr", "Zr", "Zr", "O", "O", "O", "O", "O", "O", "O", "O", "Ag", "Ag", "Ag", "Ag", "Ag", "Ag", "Ag", "Ag", "Ag", "Ag", "Ag", "Ag", "Ag", "Ag", "Ag", "Ag", "Ag", "Ag", "Ag", "Ag", "Ag", "Ag", "Ag", "Ag", "Ag", "Ag", "Ag", "Ag", "Ag", "Ag", "Ag", "Ag", "Ag", "Ag", "Ag", "Ag", "Ag", "Ag", "Ag", "Ag", "Ag", "Ag", "Ag", "Ag", "Ag", "Ag", "Ag", "Ag", "Ag", "Ag", "Ag", "Ag", "Ag", "Ag", "Ag", "Ag"], "positions_angstrom": [[1.502, 1.522, 5.5], [1.502, 6.755, 5.5], [1.502, 11.987, 5.5], [1.502, 17.219, 5.5], [3.831, 4.196, 5.853], [3.831, 9.428, 5.853], [3.831, 14.66, 5.853], [3.831, 19.893, 5.853], [0.28, 0.241, 6.418], [0.28, 5.473, 6.418], [0.28, 10.706, 6.418], [0.28, 15.938, 6.418], [2.656, 2.786, 6.655], [2.656, 8.018, 6.655], [2.656, 13.25, 6.655], [2.656, 18.483, 6.655], [4.166, 1.551, 7.164], [4.166, 6.784, 7.164], [4.166, 12.016, 7.164], [4.166, 17.248, 7.164], [1.073, 3.913, 7.59], [1.073, 9.145, 7.59], [1.073, 14.378, 7.59], [1.073, 19.61, 7.59], [1.43, 1.223, 8.071], [1.43, 6.456, 8.071], [1.43, 11.688, 8.071], [1.43, 16.92, 8.071], [3.413, 3.55, 8.598], [3.413, 8.782, 8.598], [3.413, 14.015, 8.598], [3.413, 19.247, 8.598], [5.085, 2.394, 9.004], [5.085, 7.626, 9.004], [5.085, 12.858, 9.004], [5.085, 18.091, 9.004], [2.214, 4.996, 9.369], [2.214, 10.229, 9.369], [2.214, 15.461, 9.369], [2.214, 20.693, 9.369], [3.872, 0.945, 9.763], [3.872, 6.177, 9.763], [3.872, 11.41, 9.763], [3.872, 16.642, 9.763], [0.624, 3.881, 10.402], [0.624, 9.114, 10.402], [0.624, 14.346, 10.402], [0.624, 19.578, 10.402], [1.081, 1.336, 10.716], [1.08, 6.57, 10.722], [1.078, 11.803, 10.724], [1.079, 17.033, 10.72], [2.989, 4.291, 11.255], [2.987, 9.524, 11.262], [2.986, 14.755, 11.258], [2.988, 19.986, 11.252], [4.644, 0.23, 11.668], [4.642, 5.466, 11.672], [4.642, 10.699, 11.676], [4.644, 15.928, 11.674], [1.766, 2.855, 12.038], [1.765, 8.088, 12.046], [1.762, 13.325, 12.047], [1.764, 18.556, 12.039], [3.458, 1.698, 12.416], [3.457, 6.933, 12.426], [3.454, 12.169, 12.422], [3.456, 17.396, 12.417], [0.278, 4.011, 12.962], [0.272, 9.238, 12.979], [0.265, 14.466, 12.974], [0.269, 19.702, 12.958], [0.682, 1.319, 13.466], [0.679, 6.554, 13.478], [0.673, 11.78, 13.482], [0.675, 17.01, 13.478], [2.652, 3.666, 13.894], [2.65, 8.898, 13.912], [2.65, 14.15, 13.907], [2.649, 19.38, 13.888], [4.198, 2.432, 14.337], [4.203, 7.672, 14.353], [4.201, 12.919, 14.341], [4.198, 18.149, 14.328], [1.446, 5.016, 14.669], [1.446, 10.251, 14.683], [1.452, 15.501, 14.698], [1.452, 20.733, 14.678], [3.106, 0.982, 15.159], [3.103, 6.2, 15.151], [3.082, 11.461, 15.147], [3.081, 16.72, 15.165], [0.162, 3.686, 15.497], [0.16, 8.914, 15.548], [0.161, 14.15, 15.53], [0.162, 19.397, 15.486], [8.159, 20.646, 17.639], [5.616, 19.104, 17.704], [8.159, 23.603, 17.7], [5.633, 22.096, 17.675], [8.157, 26.63, 17.587], [5.624, 25.139, 17.701], [8.15, 29.602, 17.716], [5.619, 28.073, 17.641], [8.131, 32.549, 17.584], [5.608, 31.108, 17.671], [8.142, 35.566, 17.695], [5.6, 34.032, 17.642], [8.146, 38.497, 17.615], [5.622, 37.066, 17.685], [4.751, 20.613, 19.944], [7.342, 19.115, 19.909], [4.768, 23.61, 19.943], [7.333, 22.111, 19.961], [4.739, 26.609, 19.921], [7.34, 25.125, 19.922], [4.766, 29.585, 19.946], [7.325, 28.09, 19.942], [4.729, 32.585, 19.906], [7.322, 31.096, 19.939], [4.757, 35.553, 19.947], [7.319, 34.057, 19.923], [4.74, 38.556, 19.929], [7.329, 37.061, 19.957], [6.484, 20.618, 22.226], [3.918, 19.123, 22.226], [6.484, 23.608, 22.226], [3.918, 22.113, 22.226], [6.484, 26.598, 22.226], [3.918, 25.103, 22.226], [6.484, 29.588, 22.226], [3.918, 28.093, 22.226], [6.484, 32.578, 22.226], [3.918, 31.083, 22.226], [6.484, 35.568, 22.226], [3.918, 34.073, 22.226], [6.484, 38.558, 22.226], [3.918, 37.063, 22.226], [8.194, 20.618, 24.578], [5.628, 19.123, 24.578], [8.194, 23.608, 24.578], [5.628, 22.113, 24.578], [8.194, 26.598, 24.578], [5.628, 25.103, 24.578], [8.194, 29.588, 24.578], [5.628, 28.093, 24.578], [8.194, 32.578, 24.578], [5.628, 31.083, 24.578], [8.194, 35.568, 24.578], [5.628, 34.073, 24.578], [8.194, 38.558, 24.578], [5.628, 37.063, 24.578]]}, "run_times": ["search of a film's placings with PET-MAD (152 atoms): 92 s on 16 vCPUs (AMD EPYC).", "r²SCAN+rVV10 relaxation of a slab, 5 runs (56 to 152 atoms): 79 to 578 s each on 16 vCPUs (AMD EPYC, Intel Xeon).", "r²SCAN+rVV10 levels of a slab (152 atoms): 136 s on 16 vCPUs (AMD EPYC)."]}